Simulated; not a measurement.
{"formula": "LiMnIn4S8", "space_group": "Cm", "property": "Bader charges", "method": {"name": "r²SCAN, with Bader's analysis of the density", "program": "our DFT code", "known_error": "In our tests on over 100 crystals, our DFT code's and VASP's mean charges of an element differed by 0.01 e in the median, and by about 0.3 e at most, in perchlorates, where our DFT code's match a calculation with all the electrons."}, "notes": ["Sites are numbered by element in the order of the structure's list, and are given only where an element's atoms differ by 0.05 e or more.", "A Bader charge is not an oxidation state: in a salt it's usually smaller, and in an alloy it also counts how the atoms share the space.", "Our own script averages the atoms' charges, and gives any maximum of the density on a bond between two like atoms of a non-metal or metalloid to those atoms.", "Electrons between the atoms, as in an electride, count as an atom's unless the density has a maximum there.", "The remaining notes are on the crystal's structure and ground state.", "r²SCAN can give a metal moments that are too large, or that the real one lacks, and can choose the wrong order."], "caution": "The crystal's structure or ground state is in some doubt; see the notes after the results.", "structure": {"cell": {"a": 13.217, "b": 7.499, "c": 7.417, "beta": 123.55}, "sites": [["Li", "2a", 0, 0, 0], ["Mn", "2a", 0.3642, 0, 0.6231], ["In", "2a", 0.3728, 0, 0.1137], ["In", "2a", 0.7573, 0, 0.2619], ["In", "4b", 0.1363, 0.2384, 0.6399], ["S", "2a", 0.1302, 0, 0.39], ["S", "2a", 0.1394, 0, 0.8895], ["S", "2a", 0.6152, 0, 0.3833], ["S", "2a", 0.6236, 0, 0.8625], ["S", "4b", 0.3728, 0.2285, 0.8536], ["S", "4b", 0.3881, 0.2246, 0.4079]], "relaxed_in": "r²SCAN", "starting_structure": "a calculated one from the Alexandria database"}, "values": {"mean_charges_e": {"Li": 0.89, "Mn": 1.37, "In": 1.44, "S": -1.0}, "charges_of_unlike_sites_e": {"In1": 1.46, "In2": 1.38, "In3": 1.46, "S1": -1.09, "S2": -1.05, "S3": -0.97, "S4": -0.97, "S5": -1.02, "S6": -0.95}, "mean_basin_volumes_Å3": {"Li": 3.8, "Mn": 10.6, "In": 16.2, "S": 28.4}}, "ground_state": {"method": "r²SCAN", "program": "our DFT code", "energy_above_hull_meV_per_atom": 31, "magnetic_order": "ferromagnetic"}, "notes_on_the_results": {"notes": ["The remaining notes are on the crystal's structure and ground state.", "The crystal's relaxation began in space group R3m with 14 atoms in the primitive cell, and didn't keep that symmetry.", "The gap depends on the magnetic order: on the k-points of the final runs in r²SCAN, an order with opposed spins at +7.8 meV per Mn has a gap of about 0.4 eV, where the given order has none.", "The ground state's bands, in r²SCAN, touch or overlap only slightly, and that functional can close a real gap."]}, "run_times": {"this_property": ["Our DFT code, r²SCAN single point with Bader charges (28 atoms, 192 k-points, spin-polarised): 4.5 min on 16 vCPUs (Intel Xeon)."]}}